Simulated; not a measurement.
{"formula": "Sr2RuH6", "space_group": "Fm-3m", "property": "phonon spectrum", "method": {"name": "harmonic phonons by finite displacements in r²SCAN", "program": "The DFT code for the forces and phonopy 4.13 for the interpolation, with our own scripts for the force constants and sums", "known_error": "In our tests of r²SCAN on insulators without moments, the highest optical frequency at Γ, without any longitudinal shift, was typically 1.3% from the measured one (91 crystals) and the entropy at 298 K 1.2% (62), with nine in ten within about 6 and 4%, but one soft polar mode was 30% too low."}, "notes": ["The force constants are from frozen waves at 8 distinct wavevectors, on a superlattice that is at least 21 Å across.", "The LO–TO splitting is from Born charges and ε∞ found by perturbation theory with r²SCAN.", "The sums over the modes are given whether or not the crystal survives to each temperature, and leave out anharmonicity and thermal expansion.", "An instability between the calculated wavevectors could be missed, as could a weak one to a uniform strain.", "The Debye temperature is that of a Debye spectrum with the same mean frequency, and can lie far from the usual one, which rests on the sound waves.", "The dispersion's lines are in the reciprocal axes of the conventional cell, and run from Γ up to the wave that doubles the primitive cell. At ζ = 0 the longitudinal modes have their shift for that direction.", "The remaining notes are on the crystal's structure and ground state.", "The gap in r²SCAN is typically 20 to 30% too narrow, by our tests."], "structure": {"cell": {"a": 7.591}, "sites": [["Sr", "8c", 0.25, 0.25, 0.25], ["Ru", "4a", 0, 0, 0], ["H", "24e", 0.2261, 0, 0]], "relaxed_in": "r²SCAN", "starting_structure": "a measured one from the Crystallography Open Database"}, "values": {"has_imaginary_modes": false, "highest_frequency_cm-1": 1786, "optical_frequencies_at_gamma_cm-1": [136, 136, 136, 152, 152, 152, 502, 502, 502, 823, 823, 823, 830, 830, 830, 872, 872, 872, 1498, 1498, 1498, 1750, 1750, 1786], "frequencies_at_zone_boundary_cm-1": {"L": [86, 86, 120, 120, 127, 150, 151, 151, 179, 522, 534, 534, 816, 816, 824, 832, 832, 840, 863, 863, 872, 1458, 1458, 1585, 1760, 1760, 1778], "X": [87, 87, 89, 125, 125, 156, 156, 182, 183, 520, 549, 549, 813, 813, 828, 829, 829, 839, 861, 866, 866, 1493, 1493, 1503, 1749, 1771, 1785]}, "dispersion_cm-1": {"(ζ, 0, 0)": {"ζ = 0": [0, 0, 0, 136, 136, 136, 152, 152, 229, 502, 502, 502, 823, 823, 823, 830, 830, 830, 872, 872, 873, 1498, 1498, 1561, 1750, 1750, 1786], "ζ = 1/2": [56, 56, 105, 115, 135, 135, 152, 152, 220, 511, 525, 525, 817, 817, 829, 830, 830, 831, 867, 869, 869, 1496, 1496, 1533, 1749, 1766, 1782], "ζ = 1": [87, 87, 89, 125, 125, 156, 156, 182, 183, 520, 549, 549, 813, 813, 828, 829, 829, 839, 861, 866, 866, 1493, 1493, 1503, 1749, 1771, 1785]}, "(ζ, ζ, 0)": {"ζ = 0": [0, 0, 0, 136, 136, 136, 152, 152, 229, 502, 502, 502, 823, 823, 823, 830, 830, 830, 872, 872, 873, 1498, 1498, 1561, 1750, 1750, 1786], "ζ = 1/2": [75, 90, 115, 120, 125, 147, 153, 154, 193, 526, 530, 533, 816, 824, 827, 828, 830, 832, 863, 867, 870, 1458, 1497, 1551, 1760, 1763, 1778], "ζ = 1": [87, 87, 89, 125, 125, 156, 156, 182, 183, 520, 549, 549, 813, 813, 828, 829, 829, 839, 861, 866, 866, 1493, 1493, 1503, 1749, 1771, 1785]}, "(ζ, ζ, ζ)": {"ζ = 0": [0, 0, 0, 136, 136, 136, 152, 152, 229, 502, 502, 502, 823, 823, 823, 830, 830, 830, 872, 872, 873, 1498, 1498, 1561, 1750, 1750, 1786], "ζ = 1/4": [55, 55, 85, 131, 131, 136, 152, 152, 213, 512, 518, 518, 819, 819, 827, 831, 831, 831, 868, 868, 873, 1478, 1478, 1573, 1755, 1755, 1782], "ζ = 1/2": [86, 86, 120, 120, 127, 150, 151, 151, 179, 522, 534, 534, 816, 816, 824, 832, 832, 840, 863, 863, 872, 1458, 1458, 1585, 1760, 1760, 1778]}}, "density_of_states": {"bin_width_cm-1": 100, "percent_of_modes": [8, 24, 1, 0, 0, 11, 0, 0, 33, 0, 0, 0, 0, 0, 7, 4, 0, 11]}, "mean_frequency_cm-1": 745, "mean_frequency_by_element_cm-1": {"Sr": 123, "Ru": 181, "H": 1046}, "debye_temperature_of_the_mean_frequency_K": 1429, "widest_gap_cm-1": 585, "branch_groups": [{"branches": 9, "range_cm-1": [0, 229], "kinetic_energy_percent": {"Sr": 67, "Ru": 32}}, {"branches": 3, "range_cm-1": [502, 549], "kinetic_energy_percent": {"H": 100}}, {"branches": 6, "range_cm-1": [813, 840], "kinetic_energy_percent": {"H": 100}}, {"branches": 3, "range_cm-1": [861, 873], "kinetic_energy_percent": {"H": 98}}, {"branches": 3, "range_cm-1": [1458, 1585], "kinetic_energy_percent": {"H": 98}}, {"branches": 3, "range_cm-1": [1749, 1786], "kinetic_energy_percent": {"H": 100}}], "zero_point_energy_meV_per_atom": 138.6, "vibrational_free_energy_meV_per_atom": {"50 K": 138, "100 K": 137, "200 K": 129, "298 K": 116, "600 K": 54, "1000 K": -73}, "vibrational_entropy_J_per_K_mol_atoms": {"50 K": 1.4, "100 K": 4.7, "200 K": 10.1, "298 K": 14.4, "600 K": 25.1, "1000 K": 35.5}, "isochoric_heat_capacity_J_per_K_mol_atoms": {"50 K": 3.2, "100 K": 6.3, "200 K": 9.4, "298 K": 12.3, "600 K": 18.4, "1000 K": 21.9}, "isochoric_specific_heat_at_298_K_J_per_g_K": 0.392, "mean_on_site_force_constant_N_per_m": {"Sr": 87, "Ru": 440, "H": 76}, "rms_displacement_along_one_axis_at_298_K_Å": {"Sr": 0.09, "Ru": 0.075, "H": 0.156}, "rms_displacement_along_one_axis_at_0_K_Å": {"Sr": 0.042, "Ru": 0.036, "H": 0.14}}, "ground_state": {"method": "r²SCAN", "program": "dft", "energy_above_hull_meV_per_atom": 0, "magnetic_order": "none"}, "notes_on_the_results": {"notes": ["The optical frequencies at Γ are without the shift of the longitudinal modes, which takes none above the highest.", "The zone's boundary is listed only where a wave doubles the cell. The softest mode there has 58% of its kinetic energy on Sr and 40% on Ru, and moves the atoms mostly across the wavevector."]}, "run_times": {"this_property": ["r²SCAN single point, 5 runs (9 atoms, 256 k-points): 6 to 25 s each on 4 vCPUs (AMD EPYC), summing to 97 s.", "r²SCAN single point, 30 runs: from 9 s (18 atoms, 128 k-points) to 22 s (36 atoms, 64 k-points) on 16 vCPUs, summing to 8.4 min.", "r²SCAN DFPT permittivity and Born charges with their ground state (9 atoms, 5×5×5 k-mesh, further k-points of its own for the field's response): 8 s on 4 vCPUs (AMD EPYC).", "phonopy, phonon spectrum and thermal properties from given force constants (9 atoms): 3 s on 4 vCPUs (AMD EPYC).", "phonopy, phonon density of states from given force constants (9 atoms): 4 s on 4 vCPUs (AMD EPYC).", "phonopy, phonon dispersion from given force constants (9 atoms): 2 s on 4 vCPUs (AMD EPYC).", "Together these used 2.4 vCPU-hours."]}}